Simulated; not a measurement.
{"formula": "NaAuC2", "space_group": "P4/mmm", "property": "Bader charges", "method": {"name": "r²SCAN, with Bader's analysis of the density", "program": "our DFT code", "known_error": "In our tests on over 100 crystals, our DFT code's and VASP's mean charges of an element differed by 0.01 e in the median, and by about 0.3 e at most, in perchlorates, where our DFT code's match a calculation with all the electrons."}, "notes": ["A Bader charge is not an oxidation state: in a salt it's usually smaller, and in an alloy it also counts how the atoms share the space.", "Our own script averages the atoms' charges, and gives any maximum of the density on a bond between two like atoms of a non-metal or metalloid to those atoms.", "The values leave out spin–orbit coupling.", "The remaining notes are on the crystal's structure and ground state.", "In an intermetallic compound, boride, carbide or silicide of a transition metal, the gap in r²SCAN can be too wide as well as too narrow.", "With spin–orbit coupling a gap in r²SCAN is usually too narrow, so it needn't be nearer the real one than the gap without."], "structure": {"cell": {"a": 3.729, "c": 5.201}, "sites": [["Na", "1a", 0, 0, 0], ["Au", "1d", 0.5, 0.5, 0.5], ["C", "2h", 0.5, 0.5, 0.119]], "relaxed_in": "r²SCAN", "starting_structure": "a calculated one from the Materials Project"}, "values": {"mean_charges_e": {"Na": 0.88, "Au": 0.17, "C": -0.53}, "mean_basin_volumes_Å3": {"Na": 9.7, "Au": 32.2, "C": 15.2}}, "ground_state": {"method": "r²SCAN", "program": "our DFT code", "energy_above_hull_meV_per_atom": 367, "magnetic_order": "none"}, "run_times": {"this_property": ["Our DFT code, r²SCAN single point with Bader charges (4 atoms, 490 k-points): 4 s on 4 vCPUs (AMD EPYC)."]}}